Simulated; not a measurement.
{"formula": "AgCuHgSnS4", "space_group": "I-4", "property": "electronic permittivity and Born charges", "method": {"name": "HSE06 perturbation theory, with the ions held, on the structure from r²SCAN", "program": "dft", "known_error": "In our tests of HSE06 on 19 crystals without moments, the electronic permittivity was typically 2% from the measured one, and at worst 35% too low."}, "notes": ["HSE06, or a U, can also open a gap in a crystal that is really a metal, and an insulator's response then doesn't apply to it.", "The structure's stability wasn't tested in HSE06.", "The remaining notes are on the crystal's structure and ground state.", "The ground state's two gaps alone don't show whether spin–orbit coupling has inverted the bands.", "r²SCAN puts Cu's and Ag's filled d levels too high, so such a compound's gap is typically 0.6 to 1.1 eV too narrow, and can close."], "caution": "Some of these results are doubtful; see the notes after them.", "structure": {"cell": {"a": 5.741, "c": 11.132}, "sites": [["Ag", "2a", 0, 0, 0], ["Cu", "2b", 0, 0, 0.5], ["Hg", "2c", 0, 0.5, 0.25], ["Sn", "2d", 0, 0.5, 0.75], ["S", "8g", 0.2198, 0.2427, 0.6176]], "relaxed_in": "r²SCAN", "starting_structure": "a calculated one from the Open Quantum Materials Database"}, "values": {"electronic_permittivity": null, "refractive_index": null, "principal_refractive_indices": null, "birefringence": null, "reflectance_below_the_gap": null, "electronic_polarisability_Å3_per_formula_unit": null, "electronic_permittivity_tensor": null, "born_charges_e": null}, "ground_state": {"method": "r²SCAN", "program": "dft", "energy_above_hull_meV_per_atom": 2, "magnetic_order": "none"}, "notes_on_the_results": {"notes": ["The numbers that follow are only as calculated, and are too unsure to count as results. The response to a field didn't converge with the k-points of our usual mesh, and no finer one was run.", "Electronic permittivity ε∞, with the ions held: 7.43 in the plane of a and b and 7.45 along c, with a mean of 7.43. Well below the gap and above the vibrations, the mean gives a refractive index of 2.727, and the birefringence is 0.003, with the higher index for a field along c.", "Born charges in e, as means over directions: Ag +1.19, Cu +0.97, Hg +2.77 (principal values +2.20, +3.06 and +3.06), Sn +3.15 (principal values +2.72, +3.36 and +3.36), S −2.02 (principal values −2.95, −1.79 and −1.32).", "The crystal has no gap in r²SCAN, and a separate run found one of 0.74 eV in HSE06. Band gap in HSE06, with spin–orbit coupling: 0.72 eV, against 0.74 eV without it.", "Where the gap without exact exchange is narrow or closed, as it is here, HSE06's electronic permittivity can be far off."]}, "run_times": {"this_property": ["HSE06 single point (8 atoms, 4×4×4 k-mesh): 53 s on 16 vCPUs (AMD EPYC).", "HSE06 DFPT permittivity and Born charges with their ground state (8 atoms, 4×4×4 k-mesh): 16 min on 16 vCPUs (Intel Xeon).", "Together these used 4.6 vCPU-hours."]}}